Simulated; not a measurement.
{"formula": "Tl3Co(NO2)6", "space_group": "Fm-3", "property": "effective masses", "method": {"name": "r²SCAN+U without spin–orbit coupling or phonons, as the bare bands' conductivity masses, averaged over each edge's carriers at 300 K", "program": "The DFT code and BoltzTraP2 26.3.1", "known_error": "We have no test on the edges of a gap that may lie between d levels, whose masses depend strongly on the functional and the U."}, "notes": ["The distance to the next band is the least at one k-point, among the states within 0.1 eV of the edge.", "Spin–orbit coupling on its heavy atoms can change the masses markedly.", "The remaining notes are on the crystal's structure and ground state.", "In a compound of low-spin Fe, Co or Ni without moments, the gap in r²SCAN+U can be too wide as well as too narrow.", "With spin–orbit coupling a gap in r²SCAN+U is usually too narrow, so it needn't be nearer the real one than the gap without."], "structure": {"cell": {"a": 10.713}, "sites": [["Tl", "4a", 0, 0, 0], ["Tl", "8c", 0.25, 0.25, 0.25], ["Co", "4b", 0.5, 0.5, 0.5], ["N", "24e", 0.3184, 0, 0], ["O", "48h", 0, 0.0999, 0.2607]], "relaxed_in": "r²SCAN+U (U = 2.3 eV on Co)", "starting_structure": "a calculated one from the Materials Cloud three-dimensional crystals database, as copied in the data set Massive Atomic Diversity"}, "values": {"electron_mass_mₑ": 2.2, "electron_density_of_states_mass_mₑ": 6.1, "effective_density_of_conduction_states_at_300_K_per_cm3": 3.8e+20, "conduction_bottom_at": "Γ", "distance_to_the_next_conduction_band_eV": 0.0, "hole_mass_mₑ": 0.99, "hole_density_of_states_mass_mₑ": 2.5, "effective_density_of_valence_states_at_300_K_per_cm3": 9.7e+19, "valence_top_at": "L", "distance_to_the_next_valence_band_eV": 0.9}, "ground_state": {"method": "r²SCAN+U", "program": "dft", "energy_above_hull_meV_per_atom": 97, "magnetic_order": "none"}, "notes_on_the_results": {"notes": ["Three bands meet at the conduction bottom."]}, "run_times": {"this_property": ["r²SCAN+U single point with band energies (22 atoms, 5×5×5 k-mesh, bands at 18 k-points): 22 s on 4 vCPUs (AMD EPYC).", "r²SCAN+U single point with band energies, 4 runs (22 atoms, 5×5×5 k-mesh): from 20 s (bands at 116 k-points) to 47 s (bands at 320 k-points) on 16 vCPUs (AMD EPYC), summing to 2.3 min.", "BoltzTraP2, band interpolation and Boltzmann transport (22 atoms, 6 bands, 351 irreducible k-points): 5 s on 4 vCPUs (AMD EPYC).", "Together these used 39 vCPU-minutes."]}}